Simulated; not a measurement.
{"material": "amorphous Sn₁₃Se₈₇", "nominal_atomic_percent": {"Se": 87.0, "Sn": 13.0}, "how_its_cells_were_made": "A learned potential (a NEP) cooled 6 melts of about 100 atoms (starting temperature 1200 K) at 0.7 K/ps, under 0.3 GPa, and another, PET-MAD, annealed them. VASP, in r²SCAN+rVV10 without spin, then relaxed each glass's atoms and volume at 0 K. The melts were cooled under a load, which was chosen to bring six trial glasses near their measured densities. So fast a quench leaves more disorder than a real glass has, and the composition may really crystallise or unmix.", "cell": "Number 2 of 6. One cell's values scatter about the glass's.", "atoms_in_the_cell": {"Se": 87, "Sn": 13}, "structure": {"method": "A learned potential's quench, last relaxed in r²SCAN+rVV10 by our DFT code.", "cubic_cell_side_angstrom": 14.637, "positions_angstrom": {"Se": [[9.04, 6.43, 2.36], [6.45, 0.16, 1.39], [3.3, 9.51, 7.05], [10.28, 0.08, 11.25], [13.69, 11.52, 0.98], [4.42, 10.36, 4.39], [1.25, 3.66, 3.35], [11.98, 6.98, 4.25], [11.82, 1.84, 11.13], [6.41, 5.84, 13.46], [5.46, 2.84, 3.41], [13.87, 2.96, 8.32], [6.58, 9.96, 1.5], [10.76, 6.39, 11.64], [13.23, 1.06, 5.09], [5.78, 4.28, 1.47], [11.78, 2.03, 8.73], [2.7, 4.48, 13.75], [4.89, 11.4, 2.31], [14.08, 2.44, 14.25], [9.18, 11.87, 14.3], [6.42, 5.8, 8.13], [7.3, 9.2, 12.44], [8.04, 2.05, 8.01], [8.75, 6.47, 10.39], [5.18, 1.58, 14.59], [13.87, 13.43, 4.9], [8.1, 8.72, 10.28], [8.53, 11.21, 1.82], [4.57, 2.47, 8.88], [11.02, 8.66, 5.66], [12.44, 10.26, 2.51], [14.07, 6.34, 0.8], [4.66, 13.32, 8.21], [5.43, 7.87, 12.73], [10.29, 5.46, 13.71], [3.82, 8.38, 9.05], [13.68, 7.89, 10.41], [12.15, 7.31, 8.73], [1.24, 11.69, 1.82], [0.78, 8.16, 3.88], [8.29, 0.58, 4.92], [11.28, 3.43, 2.12], [7.21, 8.77, 5.43], [6.64, 6.35, 2.3], [4.15, 6.14, 8.56], [9.59, 1.72, 14.03], [9.06, 8.06, 6.74], [9.69, 14.03, 6.42], [3.93, 6.04, 4.77], [8.02, 4.48, 4.91], [2.64, 3.24, 9.91], [9.13, 3.87, 6.87], [13.99, 5.84, 13.13], [6.52, 14.05, 12.12], [9.88, 11.84, 5.59], [6.52, 11.95, 7.85], [7.96, 12.4, 11.21], [0.99, 9.45, 12.93], [1.67, 12.93, 8.39], [11.91, 4.97, 5.43], [5.48, 4.7, 11.59], [11.19, 10.95, 11.45], [1.63, 6.24, 12.58], [0.53, 9.41, 9.37], [2.99, 1.03, 0.56], [6.5, 13.79, 4.58], [8.23, 13.1, 8.97], [2.62, 14.38, 4.36], [10.7, 14.02, 2.31], [2.47, 0.22, 12.0], [11.0, 10.66, 9.11], [9.16, 2.65, 1.55], [4.28, 11.06, 11.42], [3.66, 7.98, 1.04], [4.26, 11.8, 13.65], [1.14, 6.07, 7.25], [6.55, 2.64, 11.57], [9.75, 7.41, 0.39], [13.88, 10.44, 6.02], [0.34, 11.66, 12.44], [4.45, 2.62, 6.5], [11.99, 13.07, 11.85], [8.49, 2.77, 10.22], [14.06, 13.51, 8.95], [14.36, 0.59, 1.01], [1.19, 1.48, 10.5]], "Sn": [[6.32, 6.34, 5.58], [8.1, 14.24, 14.15], [2.24, 12.53, 10.9], [3.26, 8.18, 3.54], [3.08, 1.89, 3.0], [2.58, 10.18, 0.19], [4.56, 0.1, 6.0], [12.45, 1.2, 2.66], [0.94, 8.53, 6.46], [13.37, 5.39, 7.53], [11.76, 12.33, 3.88], [13.42, 11.1, 8.44], [0.84, 4.19, 0.89]]}}, "density": {"method": "The volume that VASP's r²SCAN+rVV10 gave after the learned potential's quench.", "known_error": "It was about 4% under the measured density in 32 chalcogenide glasses and films.", "g_per_cm3": 4.46}, "thermal_conductivity": {"method": "Calculated by the harmonic theory of Allen and Feldman, in r²SCAN+rVV10 without spin, by our plane-wave PAW DFT code. That relaxed the cell's atoms again at its volume, to 0.003 eV/Å, and found its force constants by perturbation theory, at 300 eV and Γ. They were interpolated to 4×4×4 wavevectors, with the long-ranged forces of the Born charges. A mode's diffusivity sums its couplings to the others by the heat flux, and we gave that sum's delta function a Gaussian's standard deviation of 0.33 meV, which is four spacings of the lower half of the modes. The modes have Bose–Einstein statistics, and the structure is frozen at every temperature. Anharmonicity, the long free paths of sound waves, any electrons' heat and a film's interfaces are left out.", "known_error": "It usually reads low, and it failed its check on changes. For about 35 chalcogenide glasses and films at room temperature, it gave a median of about 0.75 of the measured value, and 0.6 to 1.15 for eight in ten. Most bulk selenides read about 0.7, as did Ge₂Sb₂Te₅, the best-measured film, while one laboratory's films and two Te-rich glasses mostly read high. It followed the changes among bulk Ge–Ga–Se glasses, but among like tellurides it did worse than assuming none. Other temperatures are unchecked, and many such glasses soften or crystallise below 600 K.", "at_300_k_w_per_m_k": 0.122, "along_x_y_and_z_at_300_k_w_per_m_k": [0.129, 0.104, 0.134], "by_temperature_w_per_m_k": {"100 K": 0.113, "150 K": 0.118, "200 K": 0.121, "250 K": 0.122, "300 K": 0.122, "400 K": 0.123, "500 K": 0.123, "600 K": 0.123}}, "dielectric_response": {"method": "Perturbation theory in r²SCAN+rVV10 by our DFT code, on one shifted k-point, with the ions' part from the harmonic modes at Γ. One soft mode can dominate that part in a cell.", "known_error": "These weren't checked against measurements, and defect levels in a quenched cell's gap can inflate them. In 99 chalcogenide cells the electronic constant was a median 6% above that of a method in VASP, and the static one 9%.", "electronic_dielectric_constant": 7.4, "static_dielectric_constant": 9.78, "mean_born_charges_e": {"Se": -0.42, "Sn": 2.83}}, "run_times": ["r²SCAN+rVV10 relaxation, perturbation theory with a field and Allen–Feldman sums in our DFT code (100 atoms): 1,129 s on 16 vCPUs (AMD EPYC)."]}